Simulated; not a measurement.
{"formula": "ZnTe", "space_group": "F-43m", "property": "a dopant's or impurity's charge states, levels and formation energy", "of": {"defect": "Mn on Zn's site"}, "series": ["Guests on Zn's site in ZnTe (F-43m)", "Mn on Zn's site in different crystals"], "results": {"r²SCAN+rVV10": {"method": {"name": "r²SCAN+rVV10 supercell at one k-point, searched from several starting structures in PBEsol, with more supplied afterwards, corrected for its size, and set against HSE06's band edges, with the energies of the states that are stable or nearly so from a larger supercell of 128 atoms", "program": "VASP 6.6.1 for the supercells and the alignment of the band edges, and our DFT code for the host's permittivities, gap in HSE06 and competing phases, with our own scripts for the search, the relaxations and the size correction", "known_error": "As it's run here, against 45 measured levels of 3d metals on a site (19 in Si or Ge), this method was 0.21 eV off on average, or 17% of the gap (101% at worst), and mostly too high, where guessing mid-gap is 24% off. Any that it didn't find in the gap (8) count as at its edge. That missed our pass mark, since it often mistook the change from one guest to another. As it's run here, 30 levels of 3d metals were 0.19 eV from measured ones on average, or 22% of their mean depth, and mostly too high. Any that it didn't find in the gap (1) count as at its edge. The tests of the method as it's run here weren't blind: the calculation, and our rules for which values count, were refined after results on those cases had been seen, though nothing was fitted to them. With earlier builds and no larger supercell, a blind test passed our mark on 28 levels of Ti to Cu, nearly all in tetrahedral semiconductors, whose depths were 0.18 eV from measured ones on average (21% of the mean depth), though both in gaps of over 3.5 eV were 0.8 eV too high. Formation energies were checked only for 8 interstitial 3d metals in Si, and were 0.43 eV (16%) from measured ones on average, and mostly too low.", "formation_energies": "They are VASP's, all raised by 0.01 eV, which is our DFT code's difference from it on single points at a charge of 0, each with its own elements. That is because VASP's PAW files here are lighter."}, "values": {"host_band_gap_in_HSE06_eV": 2.32, "stable_charges": [0], "transition_levels": [], "formation_energy_with_fermi_level_at_valence_band_top_eV": {"0": 0.14, "-1": 2.74, "-2": 5.36}, "formation_energy_with_fermi_level_in_mid_gap_eV": 0.14, "growth_for_these_energies": {"favours_the_defect": "most", "chemical_potentials_from_elements_at_0_K_eV": {"Mn": -1.18, "Zn": -0.99}, "in_equilibrium_with": ["solid MnTe from our own calculations"]}, "unpaired_electrons": {"0": 5}}, "bader_charges": {"method": "Bader's partition of r²SCAN+rVV10's density in our DFT code, on VASP's structures and spins, in units of e. They are usually much smaller than formal charges.", "by_the_cell's_charge": {"0": {"guest": 0.96, "atom_that_it_replaces": 0.6, "nearest_neighbours": [{"element": "Te", "count": 4, "mean_charge": -0.7, "in_the_perfect_crystal": -0.6}]}}}, "second_code": {"method": "Our DFT code repeated the stable states in r²SCAN+rVV10 as single points on VASP's structures and spins, with its own PAW files and its own energies of the elements. It then searched each for a lower electronic state, with the spin free and the atoms held. The structures, the band edges, any change in a larger supercell and any hydrogen-like estimate are taken from the first calculation, so those aren't checked.", "formation_energy_from_the_elements_in_mid_gap": {"VASP_eV": -0.05, "dft_eV": -0.05}, "search_by_charge": {"0": "It found no state more than 0.05 eV lower."}}}, "HSE06": {"method": {"name": "HSE06 supercell at one k-point, with the atoms relaxed from where r²SCAN+rVV10 left them after a search in PBEsol, and from the structures that were supplied afterwards, and corrected for its size, with r²SCAN+rVV10's changes of energy in a larger supercell of 128 atoms", "program": "Our DFT code, after the semilocal runs in VASP 6.6.1, with our own scripts for the search, the relaxations and the size correction", "known_error": "As it's run here, against 45 measured levels of 3d metals on a site (19 in Si or Ge), this method was 0.18 eV off on average, or 16% of the gap (101% at worst), where guessing mid-gap is 24% off. Any that it didn't find in the gap (7) count as at its edge. That missed our pass mark, since it often mistook the change from one guest to another. As it's run here, 30 levels of 3d metals were 0.18 eV from measured ones on average, or 21% of their mean depth. Any that it didn't find in the gap (5) count as at its edge. The tests of the method as it's run here weren't blind: the calculation, and our rules for which values count, were refined after results on those cases had been seen, though nothing was fitted to them."}, "values": {"host_band_gap_eV": 2.32, "stable_charges": [0], "transition_levels": []}}, "DD-RSH-CAM": {"method": {"name": "DD-RSH-CAM supercell at one k-point, with the atoms relaxed from where r²SCAN+rVV10 left them after a search in PBEsol, and from the structures that were supplied afterwards, and corrected for its size, with r²SCAN+rVV10's changes of energy in a larger supercell of 128 atoms", "program": "Our DFT code, after the semilocal runs in VASP 6.6.1, with our own scripts for the search, the relaxations and the size correction", "known_error": "As it's run here, against 42 measured levels of 3d metals on a site (19 in Si or Ge), this method was 0.23 eV off on average, or 19% of the gap (89% at worst), where guessing mid-gap is 24% off. Any that it didn't find in the gap (7) count as at its edge. That missed our pass mark, since it often mistook the change from one guest to another. It gave no value for 3 more. As it's run here, 27 levels of 3d metals were 0.44 eV from measured ones on average, or 51% of their mean depth. We count that as a miss. Any that it didn't find in the gap (7) count as at its edge. It gave no value for 3 more, which may be the harder ones. The tests of the method as it's run here weren't blind: the calculation, and our rules for which values count, were refined after results on those cases had been seen, though nothing was fitted to them."}, "values": {"host_band_gap_eV": 2.81, "stable_charges": [0], "transition_levels": []}}}, "agreement": "The functionals r²SCAN+rVV10, HSE06 and DD-RSH-CAM agree that this defect stays neutral, with no donor or acceptor level. These results aren't independent: they share the structures that were supplied, the hybrids otherwise start from r²SCAN+rVV10's structures and spins, or from each other's, and try no other charge, and r²SCAN+rVV10 takes HSE06's band edges.", "formation_energy_from_the_elements_in_mid_gap": {"about": "The guest comes from its element at 0 K, and any atom that it replaces returns to its own, so no compound limits their chemical potentials. The Fermi level is in the middle of HSE06's gap, and each method has its own lowest charge there. The elements have r²SCAN's structures and magnetic orders in each method, but for weak moments and moves worth under 0.05 eV, and any change that r²SCAN found in a larger supercell is added in each. Unless it's noted otherwise, the r²SCAN and rev-vdW-DF2 values are VASP's, shifted by our DFT code's difference from it on single points in r²SCAN. The HSE06 value comes from the same code and supercells as its levels, with no dispersion forces. The rev-vdW-DF2 value comes from single points in VASP on r²SCAN's structures and spins, at each charge within 0.5 eV of the lowest in r²SCAN. HSE06's and rev-vdW-DF2's formation energies haven't been checked against measurements. HSE06's value rests on elemental Mn, and a hybrid is poorly suited to a magnetic metal.", "r²SCAN+rVV10": {"program": "VASP, shifted towards our DFT code", "charge": 0, "energy_eV": -0.05}, "HSE06": {"program": "our DFT code", "charge": 0, "energy_eV": -0.61, "by_charge_with_fermi_level_at_valence_band_top_eV": {"0": -0.61}}, "rev-vdW-DF2": {"program": "VASP, shifted towards our DFT code", "charge": 0, "energy_eV": 0.71}, "agreement": {"on_the_sign": "they disagree", "spread_eV": 1.32, "spread_as_percent_of_the_mean_size": 289}}, "explaining_quantities": {"about": "These are for the first supercell, and the charges that came out stable, except those whose energy is only an estimate. Each functional relaxes from the last one's structure, and stops once it's predicted to gain under 8 meV more (16 in r²SCAN, after its first step), so distances may be a few hundredths of an Å off its own minimum, or still the last one's. One k-point can split bonds that should be equal, by as much as 6% for a soft centre in a narrow gap, and so a splitting of that size doesn't show a real distortion. A guest's move off its site may be false too. Orbitals are Kohn–Sham ones at the supercell's one k-point, which misses the band edges, and count from that functional's own valence-band top with no correction for the cell's charge, so they aren't transition levels. The nearest atoms needn't all be bonded.", "host_band_edges_on_r²SCAN+rVV10's_structure_with_the_mean_potentials_aligned": {"r²SCAN+rVV10": {"valence_band_top_eV": 0.0, "conduction_band_bottom_eV": 1.84}, "HSE06": {"valence_band_top_eV": -0.28, "conduction_band_bottom_eV": 2.05}}, "host_static_permittivity_in_r²SCAN_principal_values": [10.3, 10.3, 10.3], "r²SCAN+rVV10": {"moments_and_shares": "within VASP's atomic spheres", "nearest_atoms_of_the_replaced_atom_Å": {"Te": [2.63, 2.63, 2.64, 2.64]}, "by_charge": {"0": {"nearest_atoms_Å": {"Te": [2.7, 2.7, 2.71, 2.71]}, "guest_off_its_site_Å": 0.03, "largest_move_of_a_host_atom_Å": 0.08, "the_cell's_moment_μB": 5, "moment_on_the_guest_μB": 4.34, "highest_filled_orbital": {"eV": 0.0, "percent_on_the_guest": 6}, "lowest_empty_orbital": {"eV": 2.11, "percent_on_the_guest": 81}}}}, "HSE06": {"moments_and_shares": "Hirshfeld's and Voronoi's, in our DFT code", "nearest_atoms_of_the_replaced_atom_Å": {"Te": [2.63, 2.63, 2.64, 2.64]}, "by_charge": {"0": {"no_atom_moved_in_this_functional": true, "nearest_atoms_Å": {"Te": [2.7, 2.7, 2.71, 2.71]}, "guest_off_its_site_Å": 0.03, "largest_move_of_a_host_atom_Å": 0.08, "the_cell's_moment_μB": 5, "moment_on_the_guest_μB": 4.6, "highest_filled_orbital": {"eV": -0.06, "percent_on_the_guest": 3}, "lowest_empty_orbital": {"eV": 2.99, "percent_on_the_guest": 32}}}}, "DD-RSH-CAM": {"moments_and_shares": "Hirshfeld's and Voronoi's, in our DFT code", "nearest_atoms_of_the_replaced_atom_Å": {"Te": [2.63, 2.63, 2.64, 2.64]}, "by_charge": {"0": {"no_atom_moved_in_this_functional": true, "nearest_atoms_Å": {"Te": [2.7, 2.7, 2.71, 2.71]}, "guest_off_its_site_Å": 0.03, "largest_move_of_a_host_atom_Å": 0.08, "the_cell's_moment_μB": 5, "moment_on_the_guest_μB": 4.72, "highest_filled_orbital": {"eV": -0.08, "percent_on_the_guest": 2}, "lowest_empty_orbital": {"eV": 3.49, "percent_on_the_guest": 8}}}}}, "structure": {"host": {"relaxed_in": "r²SCAN+rVV10", "relaxed_by": "our DFT code", "cell": {"a": 6.081}, "sites": [["Zn", "4a", 0, 0, 0], ["Te", "4c", 0.25, 0.25, 0.25]], "starting_structure": "a measured one from the Crystallography Open Database"}, "defect_in_r²SCAN+rVV10": {"supercell_vectors_Å": [[9.122, 0.0, -9.122], [0.0, 9.122, -9.122], [9.122, 9.122, 0.0]], "the_16_nearest_atoms_from_the_guest_by_charge_Å": {"0": [["Te", -1.55, 1.58, -1.55], ["Te", 1.55, 1.58, 1.55], ["Te", -1.56, -1.55, 1.57], ["Te", 1.57, -1.55, -1.56], ["Zn", -3.05, -3.03, 0.0], ["Zn", 0.0, -3.03, -3.06], ["Zn", 3.06, -3.03, 0.01], ["Zn", -3.05, 0.03, -3.05], ["Zn", 0.01, -3.03, 3.07], ["Zn", 3.06, 0.04, -3.05], ["Zn", 3.05, 0.03, 3.06], ["Zn", -3.05, 0.04, 3.06], ["Zn", 0.01, 3.08, -3.05], ["Zn", -3.05, 3.08, 0.01], ["Zn", 3.05, 3.08, 0.0], ["Zn", 0.0, 3.08, 3.06]]}}}, "notes": {"on all the methods": ["Charges from +3 to −3 were calculated, in a supercell of 54 atoms whose images lie 12.9 Å apart. There, at one mean-value k-point, away from Γ, VASP relaxed 47 defect structures with PBEsol, and then, with r²SCAN+rVV10, the best at each charge that the defect held. A relaxation stops, often at its first step in the second functional, once it is predicted to gain under 4 meV more in the first or 8 meV in the second (16 after its first step), and that gain is counted. One that runs out of steps may have up to 50 meV left. The size correction (after Kumagai and Oba) uses a static permittivity of 10.3. Of the structures in PBEsol, 8 began from random distortions, at charges of 0 and −1. Where PBEsol left other forms near the best there, the lowest few were relaxed in r²SCAN+rVV10 too. That stage found no clearly lower state that is counted. After all that, one more structure was supplied, since other runs of ours suggested a lower state or a further stable charge. At −2 there was one from a separate search of ours for the same defect, in r²SCAN and HSE06, whose moves of the atoms were copied from a wider supercell. That one was relaxed in r²SCAN+rVV10 in the first supercell and, if it was sound there, in the larger one, which decides. That lowered r²SCAN+rVV10's own state by 0.71 eV at −2. No such find was supplied at other charges, whose changes in the larger supercell stay as they were.", "Only the nearest neighbours are listed, so longer bonds may be left out.", "Every value leaves out spin–orbit coupling, which in r²SCAN+rVV10 narrows the host's gap by 0.27 eV (15%).", "The host was relaxed with its symmetry kept. On a coarser k-mesh that both codes took, VASP's gap with the supercell's PAW files differs from our DFT code's in HSE06 by −0.140 eV (−6.0%), and in DD-RSH-CAM by −0.109 eV (−3.9%). The conduction-band bottom is set by our DFT code's gap, so depths below it from VASP's cells would change by as much against VASP's own.", "DD-RSH-CAM's share of exact exchange comes from the electronic permittivity in r²SCAN, and wasn't made self-consistent. Fitted to the screening in the random-phase approximation on r²SCAN's bands, its inverse range is 1.19 Å⁻¹.", "The search can still miss a lower structure. In 91 settled defects of a random sample, twelve further random starting structures at each charge that they held lowered the least energy at some Fermi level by over 0.1 eV in 11, in r²SCAN's first supercell. The median of those falls was 0.4 eV (17% of the gap), and the largest 1.9 eV. Counting unstable charges too, 27 of 424 states fell by over 0.1 eV. This record's values include no such further random structures.", "To scale any error here, 0.1 eV is 4.3% of this crystal's gap in HSE06. The tests and other runs of ours that the methods' notes cite mostly used earlier builds of the programs."], "on r²SCAN+rVV10": ["Aligned by the mean electrostatic potential, HSE06's valence-band top lies 0.28 eV below r²SCAN+rVV10's, and its conduction-band bottom 0.21 eV above r²SCAN+rVV10's, whose gap is 1.84 eV with the supercell's settings. Unless it is said below, a deep level stays put while those edges move, so its depth changes by that edge's shift.", "With r²SCAN+rVV10, VASP also relaxed the states that are stable or nearly so in a larger supercell, of 128 atoms whose images lie 17.2 Å apart, and corrected them likewise. That changed their energies by 0.00 eV at 0, 0.00 eV at −1 and +0.03 eV at −2. The results include those changes, while the structures are the first cell's. Any other charge takes the change of the nearest one that was repeated. Counting from the valence-band top, the first cell alone gave no level in the gap.", "The defect is neutral at every Fermi level, with no level in the gap. No negative state was found to be stable in the gap (though the crossing (0/−1) lies only 0.27 eV inside the conduction band).", "At a charge of 0, with five unpaired electrons and 97% of the atoms' spin on one Mn, it has 4 Te at 2.70 Å, where Zn had 4 Te at 2.63 Å.", "Where Mn has a partly filled d or f shell, its levels are less sure, since r²SCAN misplaces such a shell.", "No formation energy is given at a charge of +3 or +2, where the spin that lay lowest in PBEsol had some of its charge in a band, so that the one that was kept may be an excited state.", "The chemical potentials rest on energies at 0 K in r²SCAN+rVV10, by our DFT code, of the elements, the host and any competing phases, each relaxed within its symmetry and searched for lower magnetic states in small cells. Those phases were picked from lists of known and predicted crystals by earlier calculations and learned potentials' estimates, so one may have been missed. Unmeasured cells that seem to be only the host with a little of the guest weren't counted.", "The formation energy depends only on the difference between the two chemical potentials, and other pairs may give the same."], "on HSE06": ["Our DFT code then relaxed the perfect cell and eight of the defect's structures in HSE06, on the same lattice but without dispersion forces. The perfect cell's atoms hardly moved. The valence-band top is the perfect cell's highest level, moved by HSE06's step from its k-point to the true top, and the gap of 2.3 eV is HSE06's by our DFT code.", "At each structure's end our DFT code searched for a lower electronic state, with the net spin free. The atoms were held in that search, so it can miss a state that is lower only once they have moved. For the states that count it found none more than 0.03 eV lower.", "Last, this hybrid relaxed the defect straight from each supplied structure. At −2 that gave the state that counts, whose gain on relaxing is from there.", "With r²SCAN+rVV10, VASP also relaxed the states that are stable or nearly so in a larger supercell, of 128 atoms whose images lie 17.2 Å apart, and corrected them likewise. That changed their energies by 0.00 eV at 0, 0.00 eV at −1 and +0.03 eV at −2. HSE06 wasn't run in that cell, and its energies at those charges are given the same changes. Any other charge takes the change of the nearest one that was repeated.", "The defect is neutral at every Fermi level, with no level found in the gap. No positive state was found to be stable in the gap. No negative state was found to be stable in the gap.", "Counting from the valence-band top, the study from r²SCAN+rVV10's energies, in the same gap, has no level in the gap.", "At a charge of 0, with five unpaired electrons and 92% of the atoms' spin on one Mn, it has 4 Te at 2.70 Å, where Zn had 4 Te at 2.63 Å.", "In HSE06 some of the charge is in a band at a charge of +3 and +2, so those are left out.", "The defect's own relaxation in HSE06 gained 0.00 eV at 0, 0.00 eV at −1 and 0.29 eV at −2.", "Where Mn has a partly filled d or f shell, its levels are less sure, since its starting structures and spins come mostly from semilocal functionals, and a hybrid too can misplace such a shell."], "on DD-RSH-CAM": ["Our DFT code then relaxed the perfect cell and eight of the defect's structures in DD-RSH-CAM, on the same lattice but without dispersion forces. The perfect cell's atoms hardly moved. The valence-band top is the perfect cell's highest level, moved by DD-RSH-CAM's step from its k-point to the true top, and the gap of 2.8 eV is DD-RSH-CAM's by our DFT code. DD-RSH-CAM's share of exact exchange falls from 100% at short range to 13% at long range, which is the inverse of the crystal's electronic permittivity, and is half way between at 0.4 Å.", "At each structure's end our DFT code searched for a lower electronic state, with the net spin free. The atoms were held in that search, so it can miss a state that is lower only once they have moved. For the states that count it found none more than 0.03 eV lower.", "Last, this hybrid relaxed the defect straight from each supplied structure. At −2 that gave the state that counts, whose gain on relaxing is from there.", "With r²SCAN+rVV10, VASP also relaxed the states that are stable or nearly so in a larger supercell, of 128 atoms whose images lie 17.2 Å apart, and corrected them likewise. That changed their energies by 0.00 eV at 0, 0.00 eV at −1 and +0.03 eV at −2. DD-RSH-CAM wasn't run in that cell, and its energies at those charges are given the same changes. Any other charge takes the change of the nearest one that was repeated.", "The defect is neutral at every Fermi level, with no level found in the gap. No positive state was found to be stable in the gap. No negative state was found to be stable in the gap (though the crossing (0/−2) lies only 0.26 eV inside the conduction band).", "Counting from the valence-band top, the study from r²SCAN+rVV10's energies, in HSE06's gap of 2.3 eV, has no level in the gap.", "At a charge of 0, with five unpaired electrons and 95% of the atoms' spin on one Mn, it has 4 Te at 2.70 Å, where Zn had 4 Te at 2.63 Å.", "In DD-RSH-CAM some of the charge is in a band at a charge of +3 and +2, so those are left out.", "The defect's own relaxation in DD-RSH-CAM gained 0.00 eV at 0, 0.04 eV at −1 and 0.36 eV at −2.", "Where Mn has a partly filled d or f shell, its levels are less sure, since its starting structures and spins come mostly from semilocal functionals, and a hybrid too can misplace such a shell."]}, "run_times": ["HSE06 single point, with a search for lower states, in our DFT code (54 atoms): 549 s on 8 vCPUs (Intel Xeon).", "HSE06 relaxation, with a search for lower states, in our DFT code, 8 runs (54 atoms): 258 to 2,026 s each on 8 vCPUs (AMD EPYC, Intel Xeon).", "HSE06 band edges of the host in our DFT code (2 atoms): 20 s on 16 vCPUs (AMD EPYC).", "DD-RSH-CAM single point, with a search for lower states, in our DFT code (54 atoms): 678 s on 8 vCPUs (Intel Xeon).", "DD-RSH-CAM relaxation, with a search for lower states, in our DFT code, 8 runs (54 atoms): 323 to 3,197 s each on 8 vCPUs (AMD EPYC, Intel Xeon).", "DD-RSH-CAM band edges of the host in our DFT code (2 atoms): 23 s on 16 vCPUs (AMD EPYC).", "HSE06 relaxation, with a search for lower states, in our DFT code (54 atoms): 26 s on one H100.", "DD-RSH-CAM relaxation, with a search for lower states, in our DFT code, 2 runs (54 atoms): 16 to 38 s each on one H100.", "HSE06 single point of a reference in our DFT code, 2 runs (2 to 29 atoms): 20 to 716 s each on 8 vCPUs (AMD EPYC).", "r²SCAN+rVV10 single point, with a search for lower states, in our DFT code, 2 runs (54 atoms): 51 to 116 s each on 8 vCPUs (AMD EPYC).", "r²SCAN+rVV10 single point of a reference in our DFT code, 2 runs (2 to 29 atoms): 7 to 79 s each on 8 vCPUs (AMD EPYC, Intel Xeon)."]}